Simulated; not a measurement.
{"formula": "Ba2Al2O5", "space_group": "Imma", "property": "point defect", "of": {"defect": "O vacancy", "site_is_one_of": [["O", "4c", 0.25, 0.25, 0.25], ["O", "8g", 0.25, 0.0063, 0.25], ["O", "8h", 0, 0.1399, 0.9576]]}, "method": {"name": "DD-RSH-CAM supercell at one k-point, with the atoms held where r²SCAN left them after a search in PBEsol, and corrected for its size", "program": "VASP 6.6.1, with our DFT code for the band gap and the permittivities, and pydefect 0.10.1 for the correction", "known_error": "Seven anion vacancies' levels were 0.2 eV from measured ones on average."}, "notes": ["Charges from +2 to 0 were calculated, in a supercell of 90 atoms whose images lie 11.7 Å apart. There, at one mean-value k-point, away from Γ, VASP relaxed nine defect structures with PBEsol, and then, with r²SCAN, the best at each charge that the defect held. A relaxation stops, often at its first step in the second functional, once it is predicted to gain under 4 meV more in the first or 8 meV in the second, and that gain is counted. One that runs out of steps may have up to 50 meV left. The size correction (after Kumagai and Oba) uses a static permittivity of 20 to 25 by axis.", "In our tests on nine oxides of Zn, Cd or main-group metals, DD-RSH-CAM's gap was always wider than the measured one, by 0.7 eV on average. So this gap may be too wide, and levels may lie nearer one edge or both than is given.", "The remaining notes are on the crystal's structure and ground state.", "The gap in r²SCAN is typically 20 to 30% too narrow, by our tests."], "caution": "Some of these results are doubtful; see the notes after them.", "values": {"host_band_gap_eV": 5.6, "stable_charges": [2, 1, 0], "further_charges_may_be_stable": true, "transition_levels": [{"charges": "+2/+1", "above_valence_band_eV": 2.82, "below_conduction_band_eV": 2.78}, {"charges": "+1/0", "above_valence_band_eV": 3.25, "below_conduction_band_eV": 2.35}]}, "structure": {"cell": {"a": 5.687, "b": 14.811, "c": 5.812}, "sites": [["Ba", "8h", 0, 0.1184, 0.5072], ["Al", "4a", 0, 0, 0], ["Al", "4e", 0, 0.25, 0.0748], ["O", "4c", 0.25, 0.25, 0.25], ["O", "8g", 0.25, 0.0063, 0.25], ["O", "8h", 0, 0.1399, 0.9576]], "relaxed_in": "r²SCAN", "starting_structure": "a guess, made by putting other elements into a known structure and scaling its cell"}, "ground_state": {"method": "r²SCAN", "program": "our DFT code", "energy_above_hull_meV_per_atom": 141, "magnetic_order": "none"}, "notes_on_the_results": {"notes": ["The perfect crystal gains by a distortion that a defect or a carrier set off in another calculation, so it is probably unstable at 0 K, and these numbers are for the undistorted form.", "From another starting structure this defect rearranged the whole cell, so a lower form exists, its energies are upper limits, and its levels may be wrong.", "VASP then ran DD-RSH-CAM on three of the defect's structures and on the perfect cell, with the atoms held. Those are the states that were stable in r²SCAN or might become so, and the hybrid hasn't tested any other charge. The valence-band top is the perfect cell's highest level, moved by r²SCAN's step from its k-point to the true top, and the gap of 5.6 eV is DD-RSH-CAM's by our DFT code. DD-RSH-CAM's share of exact exchange falls from 100% at short range to 27% at long range, which is the inverse of the crystal's electronic permittivity, and is half way between at 0.3 Å.", "As the Fermi level rises through the gap, the defect's charge goes from +2 to +1, then 0. (+2/+1) lies 2.82 eV above the valence-band top and 2.78 eV below the conduction-band bottom. (+1/0) lies 3.25 eV above the valence-band top and 2.35 eV below the conduction-band bottom. No negative state was found to be stable in the gap.", "Counting from the valence-band top, the study from r²SCAN's energies, in HSE06's gap of 4.2 eV, has (+2/+1) at 1.90 eV; (+1/0) at 2.39 eV. That puts (+2/+1) 2.27 eV and (+1/0) 1.78 eV below HSE06's conduction-band bottom.", "At a charge of +2, its 2 nearest Al (at first 1.75 Å away) move about 0.3 Å outwards. At a charge of +1, with one unpaired electron and 69% of the atoms' spin on four O and two Al, its 2 nearest Al (at first 1.75 Å away) move by under 0.05 Å on average. At a charge of 0, its 2 nearest Al (at first 1.75 Å away) move about 0.2 Å inwards.", "It didn't settle on every site, so a lower one may have been missed. No run was made at a negative charge, since the search stops where PBEsol shows no level of the defect's own for more electrons, so such a state isn't ruled out.", "The remaining notes are on the crystal's structure and ground state.", "The crystal's relaxation began in space group Ima2 with 18 atoms in the primitive cell, and ended within 0.03 Å of the higher symmetry of space group Imma."]}, "run_times": {"this_property": ["Our DFT code, r²SCAN DFPT permittivity and Born charges with their ground state (18 atoms, 36 k-points, further k-points of its own for the field's response): 14 s on 16 vCPUs (AMD EPYC).", "Our DFT code, RPA@r²SCAN dielectric matrix at one q-point with its ground state (18 atoms, 4 k-points, 1,021 empty bands, 150 eV screening cutoff): 31 s on 16 vCPUs (AMD EPYC).", "Our DFT code, DD-RSH-CAM single point (18 atoms, 32 k-points): 47 s on 16 vCPUs (AMD EPYC).", "Our DFT code, DD-RSH-CAM's screened stand-in single point with band energies (18 atoms, 32 k-points, bands at 1 k-point): 70 s on 16 vCPUs (AMD EPYC).", "Our DFT code, r²SCAN single point (18 atoms, 36 k-points): 5 s on 4 vCPUs (AMD EPYC).", "Our DFT code, HSE06 single point with band energies (18 atoms, 32 k-points, bands at 1 k-point): 53 s on 16 vCPUs (AMD EPYC).", "Our DFT code, r²SCAN single point with band energies (18 atoms, 75 k-points, bands at 4 k-points): 8 s on 4 vCPUs (AMD EPYC).", "Our DFT code, r²SCAN DFPT Γ-point phonons, permittivity and Born charges with their ground state (18 atoms, 36 k-points, further k-points of its own for the field's response): 25 s on 16 vCPUs (AMD EPYC).", "pydefect, finite-size charge corrections, 8 runs: 2 to 4 s each on 4 vCPUs, summing to 24 s.", "Its runs, timed or not, include those on the perfect crystal, and the semilocal search for the defect's structures."]}}